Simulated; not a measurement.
{"formula": "YCuAl", "space_group": "P-62m", "property": "dilute substitutional solute", "of": {"solute": "Sn"}, "method": {"name": "r²SCAN supercell, relaxed in a fixed cell and corrected for its strain", "program": "dft", "known_error": "In pure non-magnetic metals, plain r²SCAN missed 22 measured heats of solution by 0.13 eV on average and up to 0.5, 32 changes of volume by 0.6 Å³ and up to 3.8, with transition metals' the worst, and 18 bindings with a vacancy by 0.07 eV and up to 0.2, and all three heats at saturation were 0.3 to 0.7 eV too high; no compound was checked."}, "notes": ["One atom of Sn took the place of one of Al or Cu or Y in a supercell of 54 atoms that repeats every 10.6 Å, and the atoms were relaxed in the fixed cell. Each of four unlike sites was calculated.", "An element's sites are numbered in the order in which the structure lists them."], "caution": "The crystal's structure or ground state is in some doubt; see the notes after the results.", "structure": {"cell": {"a": 7.034, "c": 3.995}, "sites": [["Y", "3f", 0.4147, 0, 0], ["Cu", "1a", 0, 0, 0], ["Cu", "2d", "1/3", "2/3", 0.5], ["Al", "3g", 0.7668, 0, 0.5]], "relaxed_in": "r²SCAN", "starting_structure": "a calculated one from the Materials Project"}, "values": {"replaces": "Al", "heat_of_solution_from_its_element_eV": -1.25, "chemical_potential_of_the_replaced_atom_for_that_heat_from_its_element_eV": -0.97, "heat_of_solution_at_saturation_eV": 0.47, "change_of_volume_Å3_per_solute_atom": 5.2}, "ground_state": {"method": "r²SCAN", "program": "dft", "energy_above_hull_meV_per_atom": 0, "magnetic_order": "none"}, "notes_on_the_results": {"notes": ["Its heat of solution on Al is −1.25 eV, counted from grey Sn (space group Fd-3m), so dissolving it gives off heat. That is for the growth of the host that favours the solute most, with a chemical potential, counted from the element at 0 K, of −0.97 eV for Al, in equilibrium with solid YCu from the Materials Project. The heat would be −1.13 eV on Cu2, 0.08 eV on Cu1 and 0.59 eV on Y, in the growth that favours each. So those differences needn't be site preferences. The Sn prefers the site of Al to that of Cu2 by 0.18 eV where the host is grown poorest in Al, the site of Cu2 to that of Al by 0.04 eV where it is poorest in Cu, and the site of Al to that of Cu2 by 0.10 eV where it is poorest in Y. At saturation the heat on Al is 0.47 eV, with chemical potentials, counted from the elements at 0 K, of −1.59 eV for Sn and −0.84 eV for Al, in equilibrium with solid YCu₃Al₂ (structure by analogy), solid Y₅Sn₃ from the Materials Project and solid Y₆Cu₁₆Al₇ (structure by analogy). That heat depends on how stable solid YCu₃Al₂ and solid Y₆Cu₁₆Al₇ really are, for which only a predicted structure was used. The higher the heat at saturation, the less dissolves. r²SCAN puts grey tin about 0.1 eV too low beside the metal, which raises a heat that is counted from it.", "With the Sn on Al, relaxing moves the nearest atoms: 4 Cu by 0.06 Å outwards on average; 2 Al by 0.06 Å outwards. The Sn ends 0.08 Å off the site, and as nearest neighbours has 4 Cu at 2.69 to 2.78 Å, 2 Al at 2.98 Å and 2 Y at 3.18 Å. By the cell's stress and the host's bulk modulus, each atom of Sn would swell the crystal by 5.2 Å³, or 27% of a mean atom's volume. This state has no moments, and no run started with one on the solute.", "On Cu2 the Sn would change the volume by +12.2 Å³, and has 3 Al at 2.84 Å and 6 Y at 3.03 Å. On Cu1 it would change the volume by +14.6 Å³, and has 6 Al at 2.77 Å and 3 Y at 3.04 Å. On Y it would change the volume by −7.3 Å³, and has 5 Cu at 2.80 to 2.83 Å and 6 Al at 3.23 Å.", "No site between the atoms was calculated. Each cell was relaxed again after the Sn had been pushed 0.3 Å off its place, so that no symmetry could hold it. That gained no more than 0.02 eV. A lower form may still have been missed. Zero-point motion and the entropy of vibrations are left out.", "The remaining notes are on the crystal's structure and ground state.", "Learned potentials relaxed some other structures of this formula and put them higher, and DFT didn't calculate them, so one may still be lower."]}, "run_times": {"this_property": ["Choice of a supercell: 2 s on 16 vCPUs (AMD EPYC).", "r²SCAN single point, 11 runs: from 36 s (9 atoms, 1,050 k-points) to 2.8 min (54 atoms, 3×3×3 k-mesh, spin-polarised) on 16 vCPUs, summing to 19 min.", "r²SCAN relaxation in a fixed cell, 12 runs (54 atoms, 3×3×3 k-mesh): from 31 s to 81 s (both of those: 5 steps) on 16 vCPUs (AMD EPYC), summing to 10 min.", "Together these used 7.7 vCPU-hours.", "Its runs, timed or not, include those on the perfect crystal, but not any shared ones behind its elements' energies and its competing phases."]}}